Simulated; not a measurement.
{"formula": "La12MgSi5", "space_group": "Immm", "property": "electric field gradients and quadrupole couplings", "method": {"name": "r²SCAN", "program": "dft", "known_error": "In our tests on 74 crystals, none a known magnet or with a U, 83 quadrupole couplings lay typically 10% from the measured ones, but small ones can be far off, and in four salts with nearly degenerate d orbitals Fe's Mössbauer splittings were mostly 1.6 to 3 times too large."}, "notes": ["The gradients are for atoms at rest. Vzz is the tensor's principal value of largest size. A coupling is the size of eQVzz/h, for the isotope's tabulated quadrupole moment Q (Stone, IAEA, INDC(NDS)-0833, 2021). A site's number counts its element's sites in the structure's order.", "The gradients are those of the magnetic state, whose order, uneven filling of the orbitals or slight distortion can give a site a gradient or an asymmetry that the structure's symmetry forbids. Where it makes a site's atoms differ, the largest is given. An NQR line leaves out the hyperfine field of that order, which would split it."], "caution": "Some of these results are doubtful; see the notes after them.", "structure": {"cell": {"a": 10.083, "b": 10.338, "c": 10.776}, "sites": [["La", "8l", 0, 0.2014, 0.2691], ["La", "8m", 0.2951, 0, 0.1808], ["La", "8n", 0.2343, 0.3236, 0], ["Mg", "2a", 0, 0, 0], ["Si", "2c", 0.5, 0.5, 0], ["Si", "4h", 0, 0.3811, 0.5], ["Si", "4j", 0.5, 0, 0.3893]], "relaxed_in": "r²SCAN", "starting_structure": "a calculated one from the Alexandria database"}, "values": {"sites": {"La1": {"Vzz_1e21_V_per_m2": 13.3, "asymmetry": 0.31, "Vzz_axis": "along a", "isotope": "139La", "quadrupole_coupling_size_MHz": 66.5, "highest_NQR_line_MHz": 14.1}, "La2": {"Vzz_1e21_V_per_m2": 8.09, "asymmetry": 0.7, "Vzz_axis": "along b", "isotope": "139La", "quadrupole_coupling_size_MHz": 40.3, "highest_NQR_line_MHz": 8.18}, "La3": {"Vzz_1e21_V_per_m2": -10.1, "asymmetry": 0.82, "Vzz_axis": "towards a neighbouring Si", "isotope": "139La", "quadrupole_coupling_size_MHz": 50.5, "highest_NQR_line_MHz": 10.0}, "Mg": {"Vzz_1e21_V_per_m2": 0.64, "asymmetry": 0.07, "isotope": "25Mg", "quadrupole_coupling_size_MHz": 3.07, "highest_NQR_line_MHz": 0.921}, "Si1": {"Vzz_1e21_V_per_m2": -2.01, "asymmetry": 0.78}, "Si2": {"Vzz_1e21_V_per_m2": 2.73, "asymmetry": 0.17}, "Si3": {"Vzz_1e21_V_per_m2": -1.87, "asymmetry": 0.18}}}, "ground_state": {"method": "r²SCAN", "program": "dft", "energy_above_hull_meV_per_atom": 45, "magnetic_order": "ferromagnetic", "kind_of_order_is_decided_in_this_method": false}, "notes_on_the_results": {"notes": ["At Mg, Si1, Si2 and Si3, a coarser mesh of k-points may change the gradient by up to a quarter, or by 0.04 × 10²¹ V/m² where it is small.", "Where the asymmetry is near 1, Vzz's sign and axis say little.", "The remaining notes are on the crystal's structure and ground state.", "The magnetic order is undecided, since the lowest states are too close to rank with confidence. DFT often gives a metal weak moments that the real one lacks, so this one's may not be real."]}, "run_times": {"this_property": ["r²SCAN single point with electric field gradients, 2 runs (18 atoms, spin-polarised): 79 s (192 k-points) and 2.3 min (7×7×7 k-mesh) on 16 vCPUs (AMD EPYC)."]}}